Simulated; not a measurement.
{"formula": "AgInTe2", "space_group": "I-42d", "property": "point defect", "of": {"defect": "Te vacancy"}, "method": {"name": "HSE06 supercell at one k-point, with the atoms held where r²SCAN+rVV10 left them after a search in PBEsol, and corrected for its size", "program": "VASP 6.6.1, with our DFT code for the band gap and the permittivities, and pydefect 0.10.1 for the correction", "known_error": "Seven anion vacancies' levels were 0.5 eV from measured ones on average."}, "notes": ["Charges from +2 to −2 were calculated, in a supercell of 48 atoms whose images lie 12.1 Å apart. There, at one mean-value k-point, away from Γ, VASP relaxed 13 defect structures with PBEsol, and then, with r²SCAN+rVV10, the best at each charge that the defect held. A relaxation stops, often at its first step in the second functional, once it is predicted to gain under 4 meV more in the first or 8 meV in the second, and that gain is counted. One that runs out of steps may have up to 50 meV left. The size correction (after Kumagai and Oba) uses a static permittivity of 11.9 to 12.6 by axis.", "The remaining notes are on the crystal's structure and ground state.", "r²SCAN+rVV10 puts Cu's and Ag's filled d levels too high, so such a compound's gap is typically 0.6 to 1.1 eV too narrow, and can close.", "With spin–orbit coupling a gap in r²SCAN+rVV10 is usually too narrow, so it needn't be nearer the real one than the gap without."], "caution": "Some of these results are doubtful; see the notes after them.", "values": {"host_band_gap_eV": 0.99, "stable_charges": [2, 0], "further_charges_may_be_stable": true, "transition_levels": [{"charges": "+2/0", "above_valence_band_eV": 0.19, "below_conduction_band_eV": 0.8}]}, "structure": {"cell": {"a": 6.476, "c": 12.758}, "sites": [["Ag", "4a", 0, 0, 0], ["In", "4b", 0, 0, 0.5], ["Te", "8d", 0.2457, 0.25, 0.125]], "relaxed_in": "r²SCAN+rVV10", "starting_structure": "a measured one from the Crystallography Open Database"}, "ground_state": {"method": "r²SCAN+rVV10", "program": "our DFT code", "energy_above_hull_meV_per_atom": 0, "magnetic_order": "none"}, "notes_on_the_results": {"notes": ["VASP then ran HSE06 on six of the defect's structures and on the perfect cell, with the atoms held. Those are the states that were stable in r²SCAN or might become so, and the hybrid hasn't tested any other charge. The valence-band top is the perfect cell's highest level, moved by r²SCAN's step from its k-point to the true top, and the gap of 1.0 eV is HSE06's by our DFT code. These values leave out spin–orbit coupling, which narrows the ground state's gap by 0.19 eV.", "The study in r²SCAN has these doubts. At a charge of −1 the search missed a lower structure, that of the next charge, so its energy and levels aren't settled. That charge may be the lowest in mid-gap, so the energy there isn't settled. The hybrid ran only on its structures, so a level beside a charge of −1 isn't settled here either.", "As the Fermi level rises through the gap, the defect's charge goes from +2 to 0. (+2/0) lies 0.19 eV above the valence-band top and 0.80 eV below the conduction-band bottom. It takes more than one electron at once (negative U), and there the charge +1 lies 0.63 eV higher. No negative state was found to be stable in the gap (though the crossing (0/−1) lies only 0.16 eV inside the conduction band).", "Counting from the valence-band top, the study from r²SCAN+rVV10's energies, in the same gap, has (+2/0) at 0.01 eV; (0/−2) at 0.88 eV. Not all of that study's levels are settled.", "At a charge of +2, its 2 nearest Ag (at first 2.77 Å away) move about 0.65 Å outwards, and its 2 nearest In (at first 2.81 Å away) move about 0.8 Å outwards. At a charge of 0, its 2 nearest Ag (at first 2.77 Å away) move about 0.65 Å outwards, and its 2 nearest In (at first 2.81 Å away) move about 0.6 Å inwards.", "That near the valence-band top, and at so high a charge, (+2/0) may not lie in the gap at all, given the error of the correction for the cell's size."]}, "run_times": {"this_property": ["Our DFT code, r²SCAN single point, 2 runs (8 atoms): 7 s (32 k-points) and 9 s (147 k-points) on 4 vCPUs (Intel Xeon 6975P-C).", "Our DFT code, r²SCAN single point with band energies, 3 runs (8 atoms): from 8 s (5×5×5 k-mesh, bands at 3 k-points) to 17 s (5×5×5 k-mesh, bands at 61 k-points) on 4 vCPUs, summing to 37 s.", "Our DFT code, HSE06 single point, 2 runs (8 atoms, 75 k-points): 43 to 45 s each on 16 vCPUs (AMD EPYC).", "Our DFT code, r²SCAN DFPT Γ-point phonons, permittivity and Born charges with their ground state (8 atoms, 147 k-points, 147-point k-mesh for the density and further k-points of its own for the field's response): 68 s on 16 vCPUs (AMD EPYC).", "pydefect, finite-size charge corrections, 22 runs: 2 to 3 s each on 4 vCPUs, summing to 54 s.", "Its runs, timed or not, include those on the perfect crystal, and the semilocal search for the defect's structures."]}}